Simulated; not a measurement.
{"formula": "KCdSb", "space_group": "P4/nmm", "property": "point defect", "of": {"defect": "C on Sb's site"}, "method": {"name": "r²SCAN+rVV10 supercell at one k-point, searched from several starting structures in PBEsol, corrected for its size, and set against HSE06's band edges", "program": "VASP 6.6.1, with our DFT code for the band edges and the permittivity, and pydefect 0.10.1 for the correction", "known_error": "Twenty-four acceptors' levels were 0.26 eV from measured ones on average, and mostly too deep; formation energies were 0.5 eV off for Schottky and Frenkel pairs, nearly all in halides, and a like calculation of neutral oxygen vacancies was 0.8 eV off; those tests had no host whose gap r²SCAN closes."}, "notes": ["Charges from +1 to −1 were calculated, in a supercell of 48 atoms whose images lie 12.6 Å apart. There, at one mean-value k-point, away from Γ, VASP relaxed nine defect structures with PBEsol, and then, with r²SCAN+rVV10, the best at each charge that the defect held. A relaxation stops, often at its first step in the second functional, once it is predicted to gain under 4 meV more in the first or 8 meV in the second, and that gain is counted. One that runs out of steps may have up to 50 meV left. The size correction (after Kumagai and Oba) uses a static permittivity of 9.7 to 19.0 by axis, from our DFT code's perturbation theory with r²SCAN. That functional gives this crystal a direct gap of only 0.08 eV, so the permittivity is a rough one, from a coarse k-mesh that avoids the points of high symmetry.", "The remaining notes are on the crystal's structure and ground state.", "A real form can lie above another if it is made at high pressure or temperature. DFT can also misrank two forms, as r²SCAN puts rutile above anatase, and hcp Co above bcc."], "caution": "Some of these results are doubtful; see the notes after them.", "structure": {"origin_choice": 2, "cell": {"a": 4.786, "c": 8.218}, "sites": [["K", "2c", 0.25, 0.25, 0.3431], ["Cd", "2a", 0.75, 0.25, 0], ["Sb", "2c", 0.25, 0.25, 0.7877]], "relaxed_in": "r²SCAN+rVV10", "starting_structure": "a calculated one from the Materials Project"}, "values": {"host_band_gap_eV": 0.37, "stable_charges": [0, -1], "transition_levels": [{"charges": "0/-1", "above_valence_band_eV": 0.31, "below_conduction_band_eV": 0.06}], "formation_energy_with_fermi_level_at_valence_band_top_eV": {"+1": 4.58, "0": 4.07, "-1": 4.38}, "formation_energy_with_fermi_level_in_mid_gap_eV": 4.07, "growth_for_these_energies": {"favours_the_defect": "most", "chemical_potentials_from_elements_at_0_K_eV": {"C": 0.0, "Sb": -1.04}, "in_equilibrium_with": ["elemental C", "solid KCd₁₃ from the Materials Project", "solid K₁₁Cd₂Sb₅ from the Materials Project"]}, "unpaired_electrons": {"0": 1, "-1": 0}}, "ground_state": {"method": "r²SCAN+rVV10", "program": "our DFT code", "energy_above_hull_meV_per_atom": 6, "magnetic_order": "none"}, "notes_on_the_results": {"notes": ["Aligned by the mean electrostatic potential, HSE06's valence-band top lies 0.12 eV below r²SCAN+rVV10's, and its conduction-band bottom 0.21 eV above r²SCAN+rVV10's, whose gap is 0.04 eV with the supercell's settings. Since its bands meet or nearly do, r²SCAN+rVV10's edges needn't be the same states as HSE06's, so whatever rests on them is rough. Spin–orbit coupling is left out, and may narrow that gap by up to a few tenths of an eV. Unless it is said below, a deep level stays put while those edges move, so its depth changes by that edge's shift.", "At a charge of −1, it has 4 Cd at 2.44 Å and 4 K at 3.52 Å, where Sb had 4 Cd at 2.96 Å and 5 K at 3.55 to 3.65 Å (of which 1 K is now 3.89 Å away), and lies 0.3 Å off the site. At a charge of 0, with one unpaired electron and 72% of the atoms' spin on one C, it has 4 Cd at 2.36 Å, where Sb had 4 Cd at 2.96 Å and 5 K at 3.55 to 3.65 Å (of which 5 K are now 3.80 to 4.42 Å away), and lies 0.7 Å off the site.", "The level (0/−1) lies inside r²SCAN's own conduction band, and would leave the gap if it moved with that edge to HSE06's. The level (0/−1) lies so near the conduction-band bottom that the charge −1 may not be stable. Only the nearest neighbours are listed, so longer bonds may be left out.", "The remaining notes are on the crystal's structure and ground state.", "The crystal lies 6 meV per atom above another structure of this formula, one built by analogy with a form of NaCdSb, in space group Pnma.", "In r²SCAN+rVV10, a gap as narrow as this crystal's is often half the real one, or less."]}, "run_times": {"this_property": ["Our DFT code, r²SCAN single point, 2 runs (6 atoms): 9 s (75 k-points) and 17 s (486 k-points) on 4 vCPUs.", "Our DFT code, r²SCAN single point with band energies, 4 runs (6 atoms, 256 k-points): from 11 s (bands at 4 k-points) to 20 s (bands at 126 k-points) on 4 vCPUs (AMD EPYC), summing to 58 s.", "Our DFT code, HSE06 single point with band energies, 6 runs (6 atoms, 72 k-points): from 50 s (bands at 3 k-points) to 77 s (bands at 6 k-points) on 16 vCPUs (AMD EPYC), summing to 6.1 min.", "Our DFT code, r²SCAN single point with band energies (6 atoms, 108 k-points, bands at 4 k-points): 6 s on 4 vCPUs (AMD EPYC).", "Our DFT code, r²SCAN DFPT permittivity and Born charges with their ground state (6 atoms, 75 k-points): 4.0 min on 4 vCPUs (AMD EPYC).", "Our DFT code, r²SCAN DFPT Γ-point phonons with their ground state (6 atoms, 75 k-points): 8.1 min on 4 vCPUs (AMD EPYC).", "pydefect, finite-size charge corrections, 14 runs: 2 s each on 4 vCPUs, summing to 28 s.", "Its runs, timed or not, include those on the perfect crystal, and any on an element, but not those behind its hull of competing phases."]}}